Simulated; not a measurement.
{"material": "amorphous Nb₅₉Ti₃₂Ge₉ oxide", "family": "optical oxide films and glasses", "design": {"base": "Nb", "second": "Ge", "second_percent": 9, "third": "Ti", "third_percent": 32, "fourth": null, "fourth_percent": 0}, "nominal_atomic_percent": {"Ge": 2.73, "Nb": 17.91, "O": 69.65, "Ti": 9.71}, "method": "One cell of this glass, which learned potentials quenched from the melt and DFT then relaxed. One cell's values scatter about the glass's. Springs kept the hot anions from pairing. So fast a quench leaves more disorder than a real glass has, and the composition may really crystallise or unmix. VASP then calculated the cells in r²SCAN+rVV10 at one k-point, without spin. A cell counts as relaxed if no force is over 0.15 eV/Å. A learned potential proposes how the ions follow a strain or a field, and directions in which it slides are pinned. That can leave one cell's modulus a fifth too high. The moduli are Voigt's averages, an upper bound. Neighbours are counted within 1.32 times the cation's usual distance to its three nearest anions, and their means are over the cations. The mean bond length averages each kind of bond's median. The formation energy is from the elements' crystals and molecules, whose runs had their own cutoff and k-meshes, with no correction. The electrons' responses are plain r²SCAN's. The spectrum is of independent electrons on a finer mesh, with the empty bands raised by HSE06's shift. Tauc's line is fitted where α is 30,000 to 200,000 per cm, and no gap is given where it ends well below the cells' lowest transitions. The index is at 633 nm, from ε∞ in a finite field, with that spectrum's dispersion.", "check_against_measurements": {"summary": "Against measurements on dense films and bulk glasses of oxides and oxynitrides, this method's mean error, and its root-mean-square error in a change, were: density 1% low and 5% (45 cases); Young's modulus 18% low and 21% (29 cases); index 1% high and 3% (34 cases); dielectric constant κ 3% low and 37% (76 cases); Tauc gap 13% low and 23% (31 cases, and 1 with no value). Over amorphous materials of all sorts, they were 1% high and 2% for 50 bond lengths, and 1% high and 13% for 53 coordination numbers. No formation energy or thermal conductivity was compared.", "properties": {"density": {"bar": "met", "least_change_taken_as_resolved": "12%"}, "Young's modulus": {"bar": "missed, with an error in a change of 21% (23% among films), against a bar of 11% and 64% for predicting no change", "least_change_taken_as_resolved": "26%"}, "refractive index": {"bar": "missed, with an error in a change of 4.1% among films, against a bar of 3.5% and 19% for predicting no change", "least_change_taken_as_resolved": "7%"}, "dielectric constant κ": {"bar": "missed, with an error in a change of 37% (45% among films), against a bar of 15% and 90% for predicting no change", "least_change_taken_as_resolved": "57%"}, "Tauc gap": {"bar": "missed, with an error in a change of 23%, against a bar of 9% and 39% for predicting no change", "least_change_taken_as_resolved": "26%"}, "mean bond length": {"bar": "missed, with an error in a change of 2.7% among films, against a bar of 2% and 22% for predicting no change", "least_change_taken_as_resolved": "4%"}, "mean coordination number": {"bar": "missed, with an error in a change of 13% (15% among films), against a bar of 10% and 69% for predicting no change", "least_change_taken_as_resolved": "17%"}}}, "atoms_in_the_cell": {"Ge": 3, "Nb": 18, "O": 69, "Ti": 9}, "density_g_per_cm3": 4.087, "youngs_modulus_gpa": 78.739, "mean_coordination": 5.333, "mean_bond_length_angstrom": 1.929, "formation_energy_ev_per_atom": -2.852, "static_dielectric_constant": 23.076, "refractive_index": 2.166, "tauc_gap_ev": 4.104, "bulk_modulus_gpa": 54.62, "shear_modulus_gpa": 31.252, "electronic_dielectric_constant": 4.448, "hse06_gap_between_levels_at_gamma_ev": 4.107, "failures": [], "structure_from_the_learned_potential": {"cubic_cell_side_angstrom": 11.152, "positions_angstrom": {"Ge": [[10.568, 5.771, 10.239], [4.769, 9.8, 4.995], [2.145, 0.129, 2.288]], "Nb": [[10.215, 10.526, 7.872], [6.373, 7.454, 2.348], [9.785, 4.982, 5.511], [10.575, 10.595, 0.395], [7.826, 6.072, 8.075], [4.427, 1.771, 0.201], [5.744, 1.443, 5.771], [3.622, 5.483, 1.104], [4.631, 4.893, 9.513], [8.171, 10.558, 3.867], [11.059, 8.43, 3.176], [6.47, 9.842, 8.184], [9.256, 2.924, 10.893], [0.351, 7.497, 6.882], [4.042, 3.036, 3.23], [10.782, 1.425, 5.375], [4.81, 4.935, 6.034], [6.983, 10.201, 0.891]], "O": [[5.236, 5.574, 0.104], [4.491, 6.728, 2.355], [10.902, 10.628, 9.696], [8.812, 6.626, 6.2], [0.751, 6.565, 9.515], [3.174, 9.167, 5.815], [5.897, 0.28, 7.429], [1.449, 1.53, 6.013], [8.747, 9.943, 0.314], [4.66, 4.589, 4.16], [2.886, 5.092, 10.472], [4.75, 2.887, 6.204], [0.764, 0.504, 1.29], [3.824, 6.531, 6.017], [7.581, 0.285, 2.295], [10.634, 4.001, 10.138], [6.567, 7.115, 4.194], [6.515, 5.247, 9.043], [10.088, 1.329, 7.592], [9.673, 1.283, 0.422], [5.624, 8.764, 6.239], [6.335, 10.824, 4.743], [4.003, 6.89, 8.943], [10.02, 7.004, 3.008], [2.028, 7.823, 7.68], [1.749, 10.849, 3.931], [8.351, 3.99, 0.884], [6.435, 5.659, 6.429], [5.854, 0.712, 0.501], [2.447, 2.785, 4.024], [8.263, 2.574, 9.322], [2.222, 9.034, 10.027], [3.313, 1.425, 1.921], [4.519, 3.469, 1.377], [2.074, 10.782, 7.755], [4.832, 3.032, 9.993], [8.715, 4.468, 7.336], [9.007, 0.718, 4.879], [4.042, 4.572, 7.76], [0.0, 5.72, 6.884], [10.375, 8.592, 7.874], [0.046, 9.054, 1.228], [9.966, 3.081, 5.938], [1.812, 7.998, 3.073], [2.788, 7.224, 0.622], [7.495, 9.042, 2.54], [2.958, 9.965, 1.467], [4.456, 9.424, 8.426], [9.973, 9.978, 3.308], [9.164, 6.301, 9.314], [7.57, 6.28, 1.745], [6.645, 10.098, 9.941], [4.015, 0.259, 5.495], [0.028, 2.097, 3.741], [0.227, 8.078, 5.153], [5.447, 1.987, 3.886], [0.308, 4.845, 4.523], [8.228, 9.061, 5.173], [2.38, 4.579, 2.259], [7.208, 7.896, 7.853], [4.619, 9.072, 3.427], [8.395, 10.401, 7.847], [7.373, 2.173, 6.432], [8.856, 4.905, 3.951], [3.341, 0.705, 10.277], [10.703, 4.085, 2.02], [10.164, 6.262, 0.672], [11.119, 10.646, 6.138], [5.759, 8.739, 0.9]], "Ti": [[2.434, 7.223, 9.879], [3.299, 8.371, 2.214], [8.716, 2.611, 7.522], [7.29, 7.709, 5.72], [2.134, 11.04, 5.855], [0.884, 3.771, 3.227], [9.311, 5.336, 2.023], [3.035, 10.37, 9.178], [3.789, 7.983, 7.114]]}}, "structure_relaxed_by_dft": {"cubic_cell_side_angstrom": 11.164, "positions_angstrom": {"Ge": [[10.591, 5.767, 10.252], [4.773, 9.814, 5.002], [2.148, 0.125, 2.281]], "Nb": [[10.227, 10.542, 7.892], [6.367, 7.476, 2.353], [9.786, 4.988, 5.534], [10.594, 10.597, 0.399], [7.831, 6.079, 8.096], [4.427, 1.772, 0.21], [5.73, 1.439, 5.777], [3.641, 5.465, 1.107], [4.623, 4.884, 9.517], [8.171, 10.577, 3.862], [11.068, 8.448, 3.185], [6.492, 9.851, 8.196], [9.275, 2.919, 10.914], [0.338, 7.5, 6.89], [4.042, 3.041, 3.251], [10.793, 1.427, 5.384], [4.819, 4.963, 6.026], [7.001, 10.213, 0.882]], "O": [[5.245, 5.56, 0.104], [4.492, 6.739, 2.347], [10.924, 10.651, 9.701], [8.831, 6.652, 6.229], [0.757, 6.567, 9.513], [3.181, 9.185, 5.826], [5.89, 0.263, 7.429], [1.461, 1.518, 6.01], [8.763, 9.93, 0.316], [4.678, 4.61, 4.155], [2.889, 5.081, 10.497], [4.762, 2.908, 6.19], [0.767, 0.509, 1.282], [3.843, 6.56, 6.021], [7.599, 0.297, 2.283], [10.658, 3.994, 10.158], [6.569, 7.132, 4.194], [6.502, 5.264, 9.051], [10.104, 1.325, 7.589], [9.677, 1.269, 0.424], [5.64, 8.783, 6.248], [6.344, 10.842, 4.731], [3.989, 6.897, 8.963], [10.021, 7.026, 2.999], [2.026, 7.837, 7.657], [1.748, 10.841, 3.927], [8.376, 4.002, 0.888], [6.442, 5.691, 6.438], [5.864, 0.725, 0.503], [2.449, 2.803, 4.057], [8.284, 2.577, 9.334], [2.221, 9.049, 10.022], [3.319, 1.43, 1.933], [4.509, 3.484, 1.387], [2.107, 10.807, 7.766], [4.821, 3.032, 10.005], [8.689, 4.472, 7.324], [9.034, 0.697, 4.894], [4.055, 4.584, 7.758], [11.156, 5.717, 6.894], [10.395, 8.608, 7.892], [0.063, 9.06, 1.228], [9.978, 3.084, 5.956], [1.812, 8.005, 3.065], [2.809, 7.232, 0.621], [7.499, 9.062, 2.547], [2.974, 9.977, 1.455], [4.47, 9.418, 8.453], [9.982, 9.994, 3.291], [9.184, 6.285, 9.321], [7.572, 6.3, 1.754], [6.655, 10.123, 9.958], [4.016, 0.267, 5.491], [0.026, 2.095, 3.746], [0.224, 8.084, 5.158], [5.457, 1.987, 3.886], [0.311, 4.86, 4.538], [8.235, 9.067, 5.161], [2.384, 4.592, 2.284], [7.217, 7.908, 7.87], [4.63, 9.066, 3.435], [8.4, 10.408, 7.844], [7.379, 2.148, 6.437], [8.868, 4.923, 3.967], [3.341, 0.692, 10.314], [10.712, 4.101, 2.039], [10.18, 6.273, 0.672], [11.148, 10.648, 6.154], [5.757, 8.757, 0.896]], "Ti": [[2.435, 7.239, 9.917], [3.297, 8.383, 2.211], [8.719, 2.606, 7.529], [7.299, 7.717, 5.722], [2.119, 11.033, 5.866], [0.88, 3.785, 3.243], [9.317, 5.356, 2.027], [3.055, 10.384, 9.196], [3.794, 8.0, 7.138]]}}, "run_times": ["melt and quench on the learned potential PET-MAD-S 1.6 (with VASP's single points, to correct its pressure), 6 runs (99 to 102 atoms): 12,163 to 13,301 s each on 4 vCPUs (AMD EPYC).", "r²SCAN+rVV10 relaxation in VASP, 6 runs (99 to 102 atoms): 590 to 6,457 s each on 16 vCPUs (AMD EPYC).", "r²SCAN response to a field in VASP, 4 runs (99 to 102 atoms): 2,858 to 5,239 s each on 16 vCPUs (AMD EPYC).", "r²SCAN+rVV10 force constants in VASP, 4 runs (99 to 102 atoms): 1,284 to 1,842 s each on 16 vCPUs (AMD EPYC).", "r²SCAN+rVV10 elastic constants in VASP, 6 runs (99 to 102 atoms): 1,847 to 3,313 s each on 16 vCPUs (AMD EPYC).", "HSE06 levels in VASP, 4 runs (99 to 102 atoms): 208 to 607 s each on 16 vCPUs (AMD EPYC, Intel Xeon).", "r²SCAN optical spectrum in VASP, 4 runs (99 to 102 atoms): 857 to 1,585 s each on 16 vCPUs (AMD EPYC, Intel Xeon).", "r²SCAN response to a field in VASP (again, by damped steps, as the Born charges had missed their sum rule), 3 runs (99 to 102 atoms): 3,421 to 7,764 s each on 16 vCPUs (AMD EPYC, Intel Xeon)."]}